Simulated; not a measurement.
{"formula": "BaGa2B2O7", "space_group": "Cmcm", "property": "band gap under pressure", "method": {"name": "r²SCAN, from cells of slightly less and more volume with the shape and atoms relaxed, at 0 K", "program": "dft", "known_error": "In our tests of r²SCAN on nine mostly stiff crystals without moments, the gap's dE/d ln V was on average 1.0 eV from the measured one and its dE/dP 7 meV per GPa, though a soft crystal's error per GPa can be many times that."}, "notes": ["The remaining notes are on the crystal's structure and ground state.", "The gap in r²SCAN is typically 20 to 30% too narrow, by our tests."], "structure": {"cell": {"a": 11.707, "b": 8.73, "c": 5.81}, "sites": [["Ba", "4c", 0, 0.195, 0.25], ["Ga", "8g", 0.2085, 0.9191, 0.25], ["B", "8g", 0.1114, 0.6067, 0.25], ["O", "4c", 0, 0.6662, 0.25], ["O", "8e", 0.1336, 0, 0], ["O", "8g", 0.1336, 0.4531, 0.25], ["O", "8g", 0.1989, 0.7082, 0.25]], "relaxed_in": "r²SCAN", "starting_structure": "a measured one from the Crystallography Open Database"}, "values": {"gap_slope_with_pressure_meV_per_GPa": 51.9, "gap_slope_with_log_volume_eV": -4.44, "least_direct_gap_slope_with_log_volume_eV": -4.25, "hydrostatic_bulk_modulus_GPa": 85.6}, "ground_state": {"method": "r²SCAN", "program": "dft", "energy_above_hull_meV_per_atom": 0, "band_gap_eV": 4.87, "magnetic_order": "none"}, "notes_on_the_results": {"notes": ["With 2% less and more volume (steps of 0.02 in ln V), and the shape and atoms relaxed, the pressure changes by +1.78 and −1.65 GPa, which is a bulk modulus of 85.6 GPa. Each 1% of volume changes a by 0.35%, b by 0.15% and c by 0.50%.", "The r²SCAN gap changes by +88 meV when squeezed and by −90 meV when stretched, so dE/d ln V is −4.44 eV and dE/dP is 51.9 meV per GPa.", "The least direct gap changes by +82 meV when squeezed and by −88 meV when stretched, so its dE/d ln V is −4.25 eV and its dE/dP is 49.6 meV per GPa."]}, "run_times": {"this_property": ["r²SCAN relaxation in a fixed cell, 6 runs (24 atoms, 175 k-points): from 12 s (2 steps) to 24 s (5 steps) on 16 vCPUs (AMD EPYC), summing to 1.9 min.", "r²SCAN single point with band energies, 3 runs (24 atoms, 36 k-points): from 8 s (bands at 42 k-points) to 9 s (bands at 54 k-points) on 16 vCPUs (AMD EPYC), summing to 26 s.", "Together these used 37 vCPU-minutes."]}}